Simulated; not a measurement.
{"formula": "Th2Ge", "space_group": "I4/mcm", "property": "relaxed structure and formation energy", "method": {"name": "r²SCAN", "program": "our DFT code", "known_error": "On alloys and other crystals with few anions or none in our tests, it missed measured formation enthalpies by 0.05 eV per atom and volumes by 1.5% on average. Its competing phases and elements may have used one too. Put on one zero, their energies agreed within 0.13 meV per atom in nine of ten, but about one magnetic run in fifty ended in another state."}, "notes": ["A learned potential took the relaxation's first steps, and DFT finished it. No distortion of lower symmetry was looked for, except any that an order of spins or orbitals brings, so the crystal may be unstable against one.", "The values with spin–orbit coupling rest on a further run, with no atom moved. All the others leave it out. In our tests on ThN and ThTe, the coupling raised the formation energy by 0.01 eV per atom in our DFT code, but by 0.06 and 0.03 in VASP.", "The hull is built from a list of measured and predicted phases of these elements, in the same method. Most of those were relaxed by a learned potential and then loosely by DFT, which in a few left the potential's cell as it was.", "In our tests the cohesive energies of Th to Cm missed by up to 1 eV per atom.", "The states at the Fermi level are averaged over about 0.1 eV.", "The formation energy is relative to fcc Th and diamond Ge.", "Our list of phases has no other structure of this formula, so none was compared.", "Thorium has no stable isotope, so this crystal is radioactive."], "structure": {"cell": {"a": 7.429, "c": 6.084}, "sites": [["Th", "8h", 0.1636, 0.6636, 0], ["Ge", "4a", 0, 0, 0.25]], "relaxed_in": "r²SCAN", "before_relaxation": {"source": "a calculated one from the Materials Project", "space_group": "I4/mcm", "cell": {"a": 7.399, "c": 6.124}, "sites": [["Th", "8h", 0.1639, 0.6639, 0], ["Ge", "4a", 0, 0, 0.25]]}}, "values": {"formation_energy_eV_per_atom": -0.636, "energy_above_hull_meV_per_atom": 0, "cohesive_energy_eV_per_atom": 5.89, "band_gap_eV": 0.0, "states_at_fermi_level_per_eV_per_atom": 0.6, "unenhanced_sommerfeld_coefficient_mJ_per_K2_per_mol_of_atoms": 1.4, "density_g_per_cm3": 10.62, "volume_Å3_per_atom": 27.98, "magnetic_order": "none", "formation_energy_with_spin_orbit_eV_per_atom": -0.644, "band_gap_with_spin_orbit_eV": 0.0, "states_at_fermi_level_with_spin_orbit_per_eV_per_atom": 0.62, "dimensions_of_bonding": 3, "is_polar": false, "nearest_neighbours_Å": {"Ge–Ge": 3.04, "Th–Ge": 3.17}, "neighbours": {"Th": "4 Ge at 3.17 Å and 11 Th at 3.44 to 3.93 Å", "Ge": "2 Ge at 3.04 Å and 8 Th at 3.17 Å"}, "lowest_mixture_of_other_formulas": [{"formula": "Th3Ge2", "space_group": "P4/mbm", "share_of_atoms": 0.833, "formation_energy_eV_per_atom": -0.749, "structure_is_from": "the Materials Project"}, {"formula": "Th", "share_of_atoms": 0.167}], "energy_above_that_mixture_meV_per_atom": -12}, "notes_on_the_results": {"notes": ["The relaxed crystal is itself among the listed phases, one from the Materials Project, and the Materials Project or the COD lists a sample in its space group.", "No lower state came from starting with parallel spins."]}, "run_times": {"relaxation_and_ground_state": ["The learned potential PET-MAD, first guess at the structure, which DFT may not use (6 atoms): 10 s on 4 vCPUs (AMD EPYC).", "Our DFT code, r²SCAN single point, 5 runs (6 atoms): from 4 s (192 k-points, light settings) to 13 s (192 k-points, spin-polarised, light settings) on 4 vCPUs, summing to 44 s.", "Our DFT code, r²SCAN relaxation, 2 runs (6 atoms): 7 s (6×6×6 k-mesh, 6 steps) and 11 s (8×8×8 k-mesh, 4 steps) on 4 vCPUs (AMD EPYC 9R45).", "Our DFT code, r²SCAN single point with band energies (6 atoms, 256 k-points, bands at 146 k-points): 13 s on 4 vCPUs (AMD EPYC 9R45).", "Our DFT code, r²SCAN single point with density of states (6 atoms, 5×5×5 k-mesh, 10×10×10 k-mesh for the density of states): 7 s on 4 vCPUs (Intel Xeon 6975P-C).", "Our DFT code, r²SCAN+SOC single point with density of states (6 atoms, 5×5×5 k-mesh, 10×10×10 k-mesh for the density of states): 64 s on 4 vCPUs (Intel Xeon Platinum 8375C).", "Together these used 10 vCPU-minutes."]}}